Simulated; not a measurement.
{"property": "adsorption energy", "adsorbate": "SiH(NMe2)3", "adsorbate_name": "tris(dimethylamino)silane", "adsorbate_formula": "C6H19N3Si", "surface": "bare CoSi₂(111), ending in a Si–Co–Si trilayer", "series": ["Adsorption of the dimethylaminosilanes on bare CoSi₂(111), ending in a Si–Co–Si trilayer, changing the number of amino groups", "Adsorption of SiH(NMe2)3 on bare silicides and aluminides, changing the compound"], "definition": "The energy of the slab with one adsorbate, less those of the relaxed clean slab and the free adsorbate, so that a negative one means binding. It has no zero-point, thermal or spin–orbit term.", "method": "Plane-wave PAW DFT, with a dipole correction and Gaussian smearing of 0.2 eV, extrapolated to none. r²SCAN+rVV10 relaxed the slabs at a cutoff of 570 eV with a shifted 3×3 mesh. rev-vdW-DF2 and vdW-DF2 each relaxed the lowest structure and its references again, with no search of its own (so a looser form may be lower in it) and with the slab scaled to its own lattice, at 510 eV (570 for vdW-DF2). The free adsorbate is in a box, at Γ with 0.01 eV of smearing, relaxed from a conformer that the learned potential OrbMol chose. The DFT code's cutoffs are the middle of a smooth edge, and its single points have its search for lower electronic states. The slab's runs have no spin.", "slab": "The slab was cut from the bulk crystal, with 3 Si–Co–Si trilayers. The lowest is held at the bulk's places. Its cell has 54 Si and 27 Co, and one adsorbate on one side, which is 0.91 per nm².", "search": "The learned potential PET-MAD with D3 and another learned potential proposed poses from 240 starts and 48 further moves. DFT took a few steps in 13 trials, and went on to relax 6. The search was for the whole molecule, and didn't look for its reactions, whose products may lie much lower. Starts were put in contact, so a barrier may lie between the gas and a structure here.", "known_errors": "This sort of face wasn't checked against measurements. On others r²SCAN+rVV10 mostly bound small adsorbates too strongly, with mean errors of 23% for atoms, radicals and CO on bare metals, 31% for other molecules there and 41% on bare conducting compounds. Against the RPA on its own structures, on Cu, Ru, Mo and TiN, r²SCAN+rVV10 bound molecules more strongly by 0.42 eV on average (44%, in 38 cases), and atoms and radicals by 0.45 eV (12%, in 17). rev-vdW-DF2 did so by 21% and 13%. In 70 random cases, two searches that were at least as thorough as this one differed by over 0.05 eV in five (by up to 1.2 eV, or about 50%), and in a sixth only one of them found a minimum with the molecule whole. So a lower structure is missed in a few per cent or more. In 25 cases, 1.3 to 2 times the area moved the energy by 0.02 eV on average (1%), and 0.19 at most. On ten metallic faces two more held layers moved CO's and O's energies by 0.06 eV on average (2%), and by 0.13 at most.", "adsorption_energy_eV": {"r²SCAN+rVV10": -1.39, "rev-vdW-DF2": -1.15, "vdW-DF2": -0.54}, "agreement": "The 3 functionals agree on the sign. They span 0.85 eV, or 61% of r²SCAN+rVV10's value.", "lower_product_from_another_start": {"about": "So in r²SCAN+rVV10 the whole adsorbate is at best metastable. The barrier to this wasn't calculated and may be high, and other products may lie lower.", "binding": "It is split into C6H18N3Si (bonded to the surface's Co and Si) and H (bonded to the surface's Co). Within the adsorbate 1 Si–H bond opened.", "energy_from_the_same_zero_eV": {"r²SCAN+rVV10": -2.75, "rev-vdW-DF2": -2.26, "vdW-DF2": -0.6}}, "log10_of_the_desorption_rate_per_s": {"about": "Only an estimate, which takes the binding energy for the barrier. Its prefactor of 1e16 per second is assumed, and could be off by two or three powers of ten. Each 0.1 eV of error in the energy is about another, and r²SCAN+rVV10 mostly binds too strongly, so the true rate is probably higher, and may lie outside the range. A reaction may come first.", "150 °C": {"r²SCAN+rVV10": -1, "range_over_the_functionals": [-1, 10]}, "300 °C": {"r²SCAN+rVV10": 4, "range_over_the_functionals": [4, 11]}}, "in_r²SCAN+rVV10": {"geometry": {"about": "A bond here is a distance within 0.4 Å of the sum of two covalent radii, or 0.3 Å with H.", "binding": "2 of its N are each bonded to 1 Si of the surface.", "bonds_to_the_surface": {"adsorbate N (which had bonds to 2 C and 1 Si) to surface Si": {"ang": [2.08, 2.09], "bond_index_ICOBI": [0.44, 0.44]}}, "height_of_its_lowest_N_over_the_outermost_Si_ang": 2.09, "its_most_changed_bonds_free_and_adsorbed_ang": {"Si–N": [[1.716, 1.815], [1.718, 1.814], [1.713, 1.708]], "C–N": [[1.445, 1.501], [1.449, 1.501], [1.446, 1.489], [1.447, 1.489]], "Si–H": [[1.49, 1.462]]}, "largest_move_in_the_slab_but_for_H_ang": {"Co": 0.19}, "shortest_distance_to_its_periodic_images_ang": 4.11}, "parts_of_the_energy_eV": {"straining_the_slab": 0.15, "straining_the_adsorbate": 0.97, "between_its_periodic_images_without_the_slab": 0.0, "joining_the_two_in_those_shapes": -2.51}, "rVV10's_term_within_the_whole_eV": -0.81, "bader_charges_e": {"net_on_the_adsorbate's_atoms": -0.1, "at_its_closest_bonds_before_and_after": {"adsorbate N (which had bonds to 2 C and 1 Si)": [-1.54, -1.58], "surface Si": [0.41, 0.72]}}, "dipole_of_the_free_adsorbate_debye": 0.69, "work_function_clean_and_covered_eV": [5.33, 2.85], "other_relaxed_structures": [{"binding": "1 of its H is bonded to 1 Co of the surface.", "closest_bonds": ["adsorbate H (which had bonds to 1 Si) to surface Co, 1.63 Å"], "energy_from_the_same_zero_eV": -1.17}, {"binding": "Its H is near enough to the surface's Si for a long or partial bond.", "closest_bonds": ["adsorbate H (which had bonds to 1 Si) to surface Si, 1.73 Å"], "energy_from_the_same_zero_eV": -0.96}], "structure": {"about": "In Å, from the slab's nearest atom, with z along the outward normal.", "cell_ang": [[11.259, 0.0, 0.0], [-5.629, 9.75, 0.0], [0.0, 0.0, 29.0]], "adsorbate": ["Si -1.82 -0.72 2.67", "H -1.83 -2.11 2.23", "C -1.82 -2.03 5.07", "N -1.82 -0.75 4.38", "C -1.82 0.36 5.31", "H -0.93 -2.13 5.70", "H -1.82 -2.85 4.36", "H -2.70 -2.12 5.72", "H -1.82 1.32 4.79", "H -0.93 0.33 5.95", "H -2.70 0.33 5.96", "C -4.45 -0.85 2.63", "N -3.37 0.02 2.07", "C -3.62 1.40 2.57", "H -4.28 -1.89 2.35", "H -5.40 -0.53 2.20", "H -4.47 -0.75 3.72", "H -2.88 2.09 2.17", "H -3.62 1.41 3.66", "H -4.60 1.71 2.20", "C 0.00 1.39 2.57", "N -0.27 0.01 2.07", "C 0.80 -0.88 2.63", "H -0.73 2.09 2.16", "H 0.98 1.69 2.21", "H -0.01 1.40 3.66", "H 0.83 -0.78 3.72", "H 0.61 -1.91 2.34", "H 1.75 -0.56 2.20"], "nearest_atoms_of_the_slab": ["Si 0.00 0.00 0.00", "Si -3.65 0.00 0.00", "Si -1.82 -3.27 -0.10", "Si -1.82 3.25 -0.10", "Si -5.59 3.24 0.00", "Si 1.94 3.24 0.01", "Si 1.92 -3.26 -0.02", "Si -5.57 -3.26 -0.01", "Si -7.45 0.01 0.02", "Co 1.92 1.07 -0.63", "Co -5.56 1.07 -0.64", "Co 0.06 -2.17 -0.73", "Co -3.70 -2.17 -0.72", "Co -1.82 1.10 -0.84", "Si 1.95 -1.09 -1.42", "Co 0.07 4.33 -0.64", "Si -5.59 -1.09 -1.43", "Co -3.71 4.33 -0.64", "Si 0.09 2.18 -1.44", "Si -3.73 2.18 -1.44", "Si -1.82 -1.10 -1.40", "Co 3.81 -2.17 -0.61"]}}, "as_the_other_functionals_relaxed_it": {"rev-vdW-DF2": {"lattice_longer_by_percent": 0.8, "bond_from_its_N_to_Si_ang": 2.15}, "vdW-DF2": {"lattice_longer_by_percent": 3.1, "binding": "No atom of it is within bonding distance of the surface, and it has no ordinary hydrogen bond.", "distance_from_its_N_to_Si_ang": 2.85}}, "orbital_levels_from_the_vacuum_eV": {"about": "An empty level within 1.2 eV of the vacuum is left out.", "r²SCAN+rVV10": {"free_adsorbate": {"highest_filled": -4.91}}}, "runs_below": "They are those on the slab with its adsorbate, and any that ran out of memory. The references' had like inputs, and are left out with their warnings. The first steps were stopped after six on purpose, which the DFT code can call a failure.", "run_times": ["relaxations with a learned potential, and not DFT (110 atoms): 32 s on one shared H100.", "search for poses with the learned potential PET-MAD-S 1.6.0 and D3 (110 atoms): 1,669 s on 16 vCPUs (Intel Xeon).", "r²SCAN+rVV10 first steps from several poses in the DFT code, 4 runs (110 atoms): 536 to 3,640 s each on 8 vCPUs (AMD EPYC, Intel Xeon).", "r²SCAN+rVV10 relaxation, 6 runs (110 atoms): 173 to 2,965 s each on 8 vCPUs (AMD EPYC, Intel Xeon).", "r²SCAN+rVV10 single point, 4 runs (110 atoms): 262 to 804 s each on 8 vCPUs (AMD EPYC, Intel Xeon).", "rev-vdW-DF2 relaxation, 2 runs (110 atoms): 390 to 766 s each on 8 vCPUs (AMD EPYC).", "rev-vdW-DF2 single point, 2 runs (110 atoms): 78 to 233 s each on 8 vCPUs (AMD EPYC, Intel Xeon).", "vdW-DF2 relaxation, 2 runs (110 atoms): 1,022 to 1,230 s each on 8 vCPUs (AMD EPYC, Intel Xeon).", "vdW-DF2 single point, 2 runs (110 atoms): 94 to 159 s each on 8 vCPUs (AMD EPYC, Intel Xeon)."]}